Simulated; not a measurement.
{"formula": "CaMg5Se6", "space_group": "C2/m", "property": "infrared spectrum", "method": {"name": "r²SCAN, from the harmonic vibrations at Γ and the Born charges", "program": "dft", "known_error": "In our tests of r²SCAN on 200 measured infrared and Raman lines of 41 crystals, half of the frequencies were within 1.6% and nine in ten within 7%, soft ones worst, but no intensity was compared with a measurement."}, "notes": ["By symmetry, the optical modes are 7Ag + 8Bg, seen in Raman spectra alone; and 7Au + 11Bu, seen in infrared spectra alone.", "Only a few kinds of bond are examined in naming a mode's motion, so it may also stretch others.", "The lines are at their harmonic, transverse frequencies. Stability away from Γ wasn't calculated. Intensities are areas, averaged over directions and for a mole of the formula as it's written. A relative one has the largest as 100, and is null where symmetry forbids the line. Brackets give the direction of the field that is absorbed. Only the main shares of the kinetic energy are given.", "The remaining notes are on the crystal's structure and ground state.", "The gap in r²SCAN is typically 20 to 30% too narrow, by our tests."], "caution": "Some of these results are doubtful; see the notes after them.", "values": {"infrared_active_lines": 18, "strongest_line_cm-1": 163, "its_intensity_km_per_mol": 952, "total_intensity_km_per_mol": 5247, "highest_polar_longitudinal_frequency_cm-1": 323, "lines": [{"frequency_cm-1": 94, "symmetry": "Bg", "relative_intensity": null, "raman_active": true, "kinetic_energy": "Se 98%"}, {"frequency_cm-1": 98, "symmetry": "Ag", "relative_intensity": null, "raman_active": true, "kinetic_energy": "Se 100%"}, {"frequency_cm-1": 101, "symmetry": "Bu (⊥ b)", "relative_intensity": 7, "raman_active": false, "kinetic_energy": "Se 90%"}, {"frequency_cm-1": 110, "symmetry": "Au (∥ b)", "relative_intensity": 2, "raman_active": false, "kinetic_energy": "Se 88%"}, {"frequency_cm-1": 118, "symmetry": "Bu (⊥ b)", "relative_intensity": 2, "raman_active": false, "kinetic_energy": "Se 72%, Ca 19%"}, {"frequency_cm-1": 120, "symmetry": "Bg", "relative_intensity": null, "raman_active": true, "kinetic_energy": "Se 87%"}, {"frequency_cm-1": 123, "symmetry": "Bu (⊥ b)", "relative_intensity": 2, "raman_active": false, "kinetic_energy": "Se 82%"}, {"frequency_cm-1": 126, "symmetry": "Bg", "relative_intensity": null, "raman_active": true, "kinetic_energy": "Se 62%, Mg 38%"}, {"frequency_cm-1": 126, "symmetry": "Ag", "relative_intensity": null, "raman_active": true, "kinetic_energy": "Se 82%, Mg 18%"}, {"frequency_cm-1": 132, "symmetry": "Bg", "relative_intensity": null, "raman_active": true, "kinetic_energy": "Se 71%, Mg 29%"}, {"frequency_cm-1": 135, "symmetry": "Au (∥ b)", "relative_intensity": 2, "raman_active": false, "kinetic_energy": "Se 69%, Mg 21%"}, {"frequency_cm-1": 150, "symmetry": "Au (∥ b)", "relative_intensity": 40, "raman_active": false, "kinetic_energy": "Se 78%, Mg 20%"}, {"frequency_cm-1": 151, "symmetry": "Ag", "relative_intensity": null, "raman_active": true, "kinetic_energy": "Se 89%"}, {"frequency_cm-1": 152, "symmetry": "Bu (⊥ b)", "relative_intensity": 64, "raman_active": false, "kinetic_energy": "Mg 87%", "motion": "stretches Mg–Se"}, {"frequency_cm-1": 162, "symmetry": "Ag", "relative_intensity": null, "raman_active": true, "kinetic_energy": "Se 98%"}, {"frequency_cm-1": 163, "symmetry": "Bu (⊥ b)", "relative_intensity": 100, "raman_active": false, "kinetic_energy": "Mg 80%, Se 16%", "motion": "stretches Mg–Se"}, {"frequency_cm-1": 166, "symmetry": "Bg", "relative_intensity": null, "raman_active": true, "kinetic_energy": "Mg 77%, Se 23%", "motion": "stretches Mg–Se"}, {"frequency_cm-1": 167, "symmetry": "Au (∥ b)", "relative_intensity": 82, "raman_active": false, "kinetic_energy": "Mg 54%, Se 46%", "motion": "stretches Mg–Se"}, {"frequency_cm-1": 169, "symmetry": "Bu (⊥ b)", "relative_intensity": 82, "raman_active": false, "kinetic_energy": "Mg 82%", "motion": "stretches Mg–Se"}, {"frequency_cm-1": 171, "symmetry": "Ag", "relative_intensity": null, "raman_active": true, "kinetic_energy": "Se 81%, Mg 19%"}, {"frequency_cm-1": 173, "symmetry": "Au (∥ b)", "relative_intensity": 9, "raman_active": false, "kinetic_energy": "Mg 82%", "motion": "stretches Mg–Se"}, {"frequency_cm-1": 179, "symmetry": "Bu (⊥ b)", "relative_intensity": 23, "raman_active": false, "kinetic_energy": "Mg 70%, Ca 24%", "motion": "stretches Mg–Se"}, {"frequency_cm-1": 180, "symmetry": "Bg", "relative_intensity": null, "raman_active": true, "kinetic_energy": "Mg 72%, Se 28%", "motion": "stretches Mg–Se"}, {"frequency_cm-1": 195, "symmetry": "Ag", "relative_intensity": null, "raman_active": true, "kinetic_energy": "Mg 55%, Se 45%", "motion": "stretches Mg–Se"}, {"frequency_cm-1": 198, "symmetry": "Bg", "relative_intensity": null, "raman_active": true, "kinetic_energy": "Mg 73%, Se 27%", "motion": "stretches Mg–Se"}, {"frequency_cm-1": 207, "symmetry": "Bu (⊥ b)", "relative_intensity": 38, "raman_active": false, "kinetic_energy": "Ca 46%, Se 27%, Mg 27%"}, {"frequency_cm-1": 218, "symmetry": "Au (∥ b)", "relative_intensity": 47, "raman_active": false, "kinetic_energy": "Mg 71%, Se 26%", "motion": "stretches Mg–Se"}, {"frequency_cm-1": 230, "symmetry": "Au (∥ b)", "relative_intensity": 2, "raman_active": false, "kinetic_energy": "Ca 59%, Mg 28%"}, {"frequency_cm-1": 230, "symmetry": "Bu (⊥ b)", "relative_intensity": 19, "raman_active": false, "kinetic_energy": "Ca 49%, Mg 30%, Se 20%"}, {"frequency_cm-1": 234, "symmetry": "Bg", "relative_intensity": null, "raman_active": true, "kinetic_energy": "Mg 97%", "motion": "stretches Mg–Se"}, {"frequency_cm-1": 244, "symmetry": "Ag", "relative_intensity": null, "raman_active": true, "kinetic_energy": "Mg 94%", "motion": "stretches Mg–Se"}, {"frequency_cm-1": 251, "symmetry": "Bu (⊥ b)", "relative_intensity": 29, "raman_active": false, "kinetic_energy": "Mg 76%, Se 15%", "motion": "stretches Mg–Se"}, {"frequency_cm-1": 318, "symmetry": "Bu (⊥ b)", "relative_intensity": 1, "raman_active": false, "kinetic_energy": "Mg 88%", "motion": "stretches Mg–Se"}]}, "structure": {"cell": {"a": 6.803, "b": 11.792, "c": 6.801, "beta": 109.43}, "sites": [["Ca", "2a", 0, 0, 0], ["Mg", "2d", 0, 0.5, 0.5], ["Mg", "4g", 0, 0.3321, 0], ["Mg", "4h", 0, 0.166, 0.5], ["Se", "4i", 0.259, 0, 0.7401], ["Se", "8j", 0.2409, 0.327, 0.7446]], "relaxed_in": "r²SCAN", "starting_structure": "a calculated one from the Alexandria database"}, "ground_state": {"method": "r²SCAN", "program": "dft", "energy_above_hull_meV_per_atom": 26, "magnetic_order": "none"}, "notes_on_the_results": {"notes": ["The second strongest line, at 167 cm⁻¹, is 82% as strong as the strongest, so a small error could make them change places.", "The Born charges, as means over directions and each element's atoms, are 2.34 for Ca, 2.43 for Mg and −2.41 for Se."]}, "run_times": {"this_property": ["r²SCAN DFPT Γ-point phonons, permittivity and Born charges with their ground state (12 atoms, 36 k-points, further k-points of its own for the field's response): 44 s on 16 vCPUs (Intel Xeon)."]}}